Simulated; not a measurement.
{"formula": "MnRh6Ga", "space_group": "P4/mmm", "property": "plasma frequency and Fermi velocity", "method": {"name": "r²SCAN", "program": "The DFT code and BoltzTraP2 26.3.1", "known_error": "In our tests on 28 metals, its plasma frequencies missed the measured ones by 13% in the median and were mostly too high, most of all in the magnets Fe and FeSn, at 1.7 and 2.6 times the measured."}, "notes": ["The sums over the Fermi surface are at 300 K, without spin–orbit coupling. The plasma frequency is Drude's, unscreened. All electrons are taken to have one mean free path λ, which isn't calculated. Correlations that make electrons heavier are left out.", "These are the figures of the magnetic order that is given, and can change much with that order.", "The remaining notes are on the crystal's structure and ground state.", "r²SCAN can give a metal moments that are too large, or that the real one lacks, and can choose the wrong order."], "caution": "Some of these results are doubtful; see the notes after them.", "values": {"plasma_frequency_eV": 3.83, "rms_fermi_velocity_1e5_m_per_s": 3.27, "resistivity_times_mean_free_path_1e-16_ohm_m2": 12.3, "lowest_plasma_frequency_eV": 3.7, "highest_plasma_frequency_eV": 3.9, "resistivity_times_mean_free_path_along_best_axis_1e-16_ohm_m2": 12.0, "resistivity_times_mean_free_path_along_worst_axis_1e-16_ohm_m2": 13.0}, "structure": {"cell": {"a": 5.378, "c": 3.79}, "sites": [["Mn", "1a", 0, 0, 0], ["Rh", "2f", 0, 0.5, 0], ["Rh", "4k", 0.2495, 0.2495, 0.5], ["Ga", "1c", 0.5, 0.5, 0]], "relaxed_in": "r²SCAN", "starting_structure": "a calculated one from the Alexandria database"}, "ground_state": {"method": "r²SCAN", "program": "dft", "energy_above_hull_meV_per_atom": 73, "magnetic_order": "antiferromagnetic"}, "notes_on_the_results": {"notes": ["The plasma frequency is 3.90 eV in the ab plane and 3.70 along c, with a root mean square of 3.83. On their own k-mesh, these sums have 0.72 states per eV and atom at the Fermi level.", "The resistivity times λ is 12.0 × 10⁻¹⁶ Ω m² in the ab plane and 13.0 along c, with a harmonic mean of 12.3.", "A check of the slopes at some points suggests that the interpolation makes the plasma frequency about 5% too low."]}, "run_times": {"this_property": ["r²SCAN single point with band energies, 61 runs (16 atoms, 400 k-points, spin-polarised): from 22 s (bands at 106 k-points) to 2.7 min (bands at 320 k-points) on 16 vCPUs, summing to 81 min.", "BoltzTraP2, band interpolation and Boltzmann transport, 5 runs (16 atoms, 30 bands): from 6 s (252 irreducible k-points) to 27 s (1,575 irreducible k-points) on 4 vCPUs (Intel Xeon), summing to 58 s.", "BoltzTraP2, band interpolation and Boltzmann transport, 2 runs (16 atoms, 30 bands): 3.4 min (4,225 irreducible k-points) and 12 min (11,187 irreducible k-points) on 32 vCPUs.", "Together these used 30 vCPU-hours."]}}